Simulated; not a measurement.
{"formula": "Fr2TlGdF6", "space_group": "Fm-3m", "property": "band gap", "method": {"name": "HSE06, without phonons or spin–orbit coupling, but for the values that name the coupling", "program": "dft", "known_error": "In our tests on ten halides of Tl or Pb, HSE06 without spin–orbit coupling missed the measured gap by 0.3 eV on average, either way."}, "notes": ["The least direct gap is taken within one spin.", "HSE06's band edges were sought on its k-mesh, at points where the ground state's bands lie at or near their edges, and where its own levels pointed to a narrower gap. So a place that symmetry doesn't fix is usually taken from those bands, and is only rough.", "That is with the moments along c, and is only an estimate, since a magnet's band edges may be other states in the two methods.", "Coordinates of k are in the reciprocal axes of the conventional cell.", "The remaining notes are on the crystal's structure and ground state.", "Nearly all the compounds of Fr from which the hull is built are copies of like elements' compounds, so a missing competing phase is likelier than usual.", "r²SCAN can choose the wrong magnetic order, or give one to a crystal that really has none."], "caution": "The crystal's structure or ground state is in some doubt; see the notes after the results.", "values": {"band_gap_eV": 5.8, "gap_type": "indirect", "valence_top_at": "L", "conduction_bottom_at": "near k = (0.67, 0, 0)", "least_direct_gap_eV": 6.11, "least_direct_gap_at": "near k = (0.33, 0.33, 0.33)", "band_gap_with_spin_orbit_eV": 5.61}, "structure": {"cell": {"a": 9.773}, "sites": [["Fr", "8c", 0.25, 0.25, 0.25], ["Tl", "4a", 0, 0, 0], ["Gd", "4b", 0.5, 0.5, 0.5], ["F", "24e", 0.2737, 0, 0]], "relaxed_in": "r²SCAN", "starting_structure": "a guess, made by putting other elements into another crystal's structure, with its cell estimated from like compounds, by learned potentials and a fit to DFT's volumes"}, "ground_state": {"method": "r²SCAN", "program": "dft", "energy_above_hull_meV_per_atom": 4, "band_gap_eV": 4.97, "band_gap_with_spin_orbit_eV": 4.78, "magnetic_order": "ferromagnetic", "kind_of_order_is_decided_in_this_method": false}, "notes_on_the_results": {"notes": ["Both edges belong to the majority spin.", "The gap with spin–orbit coupling is HSE06's, less the 0.19 eV that the coupling takes from the gap in r²SCAN on this structure.", "The remaining notes are on the crystal's structure and ground state.", "The magnetic order is undecided, since the lowest states are too close to rank with confidence.", "The gap depends on the order: in r²SCAN and on the same k-points, another state, with opposed spins and no net moment, has a gap that is 0.07 eV wider."]}, "run_times": {"this_property": ["HSE06 single point with band energies (10 atoms, 3×3×3 k-mesh, bands at 4 k-points, spin-polarised): 31 s on 16 vCPUs (Intel Xeon)."]}}